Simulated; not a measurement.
{"formula": "Ca2Ta2O7", "space_group": "Fd-3m", "property": "Seebeck coefficient against doping and temperature", "of": {"carriers": "holes"}, "method": {"name": "Boltzmann equation at a constant relaxation time, on HSE06's bands with spin–orbit coupling, as our own script fitted them to its levels and r²SCAN's", "program": "The DFT code and BoltzTraP2 26.3.1", "known_error": "In our only tests with gaps over 1 eV in r²SCAN, on three oxides and TiCoSb, whose gaps reach 2.2 eV, it fell short of all 14 measured coefficients, typically by a third."}, "notes": ["BoltzTraP2 interpolated the bands from 27 k-points that symmetry leaves distinct, and misses further points near the edges by about 1 meV.", "Each mass is that of one parabolic band with as many holes and the same conductivity or Seebeck coefficient.", "While one sign of carrier conducts, the coefficient depends on how the relaxation time changes with energy, and not on its length. The second set of values has scattering in proportion to the density of states, which in doped crystals missed measurements by more, nearly always falling short, and sometimes had the wrong sign.", "Doping only moves the Fermi level in the static crystal's bands, which is crude at 10²¹ per cm³. Phonon drag and polarons are left out, and whether the crystal can be so doped or so heated isn't calculated.", "The remaining notes are on the crystal's structure and ground state.", "A real form can lie above another if it is made at high pressure or temperature. DFT can also misrank two forms, as r²SCAN puts rutile above anatase, and hcp Co above bcc.", "The gap in r²SCAN is typically 20 to 30% too narrow, by our tests."], "caution": "Some of these results are doubtful; see the notes after them.", "values": {"net_doping_per_cm3": [1e+18, 1e+19, 1e+20, 1e+21], "seebeck_coefficient_microvolt_per_K": {"300 K": [694, 496, 302, 132], "600 K": [782, 584, 386, 194], "900 K": [818, 620, 422, 224]}, "seebeck_coefficient_with_scattering_by_density_of_states_microvolt_per_K": {"300 K": [611, 413, 223, 70], "600 K": [724, 525, 329, 150], "900 K": [800, 602, 404, 220]}, "conductivity_over_relaxation_time_1e18_per_ohm_m_s": {"300 K": [0.0097, 0.097, 0.95, 8.5], "600 K": [0.0071, 0.071, 0.7, 6.4], "900 K": [0.0054, 0.054, 0.53, 5.0]}, "fermi_level_below_the_valence_band_top_eV": {"300 K": [-0.14, -0.08, -0.02, 0.06], "600 K": [-0.35, -0.23, -0.11, 0.02], "900 K": [-0.58, -0.4, -0.22, -0.04]}, "conductivity_mass_in_electron_masses": {"300 K": [2.9, 2.9, 3.0, 3.3], "600 K": [4.0, 4.0, 4.0, 4.4], "900 K": [5.2, 5.2, 5.3, 5.7]}, "seebeck_mass_in_electron_masses": {"300 K": [4.7, 4.7, 4.8, 5.1], "600 K": [4.7, 4.7, 4.7, 4.6], "900 K": [4.1, 4.1, 4.1, 3.9]}, "highest_power_factor_over_relaxation_time_1e10_W_per_m_K2_s": {"300 K": 15, "600 K": 24, "900 K": 25}, "doping_at_that_power_factor_per_cm3": {"300 K": 8e+20, "600 K": 1e+21, "900 K": 1e+21}, "seebeck_coefficient_at_that_power_factor_microvolt_per_K": {"300 K": 144, "600 K": 194, "900 K": 224}, "gap_of_these_bands_eV": 3.75}, "structure": {"origin_choice": 2, "cell": {"a": 10.432}, "sites": [["Ca", "16c", 0, 0, 0], ["Ta", "16d", 0.5, 0.5, 0.5], ["O", "8a", 0.125, 0.125, 0.125], ["O", "48f", 0.4326, 0.125, 0.125]], "relaxed_in": "r²SCAN", "starting_structure": "a measured one from the Crystallography Open Database"}, "ground_state": {"method": "r²SCAN", "program": "dft", "energy_above_hull_meV_per_atom": 15, "magnetic_order": "none"}, "notes_on_the_results": {"notes": ["The bands are r²SCAN's, corrected by a fit to HSE06's own levels at 29 k-points. Near the edges the fit misses a point that is left out of it by about 2 meV, on average.", "The bands have a gap of 3.75 eV, against a gap of 2.72 eV in r²SCAN with spin–orbit coupling.", "Within 0.3 eV of their top, the valence bands have maxima at Γ (one valley, shared by 2 bands) and at Γ (one valley, 0.03 eV lower).", "The highest power factor is sought among the dopings of 10¹⁷ to 10²¹ per cm³ that give the coefficient the carriers' own sign, and leave the Fermi level within 0.5 eV of the gap. At 600 and 900 K it is still rising at one of those limits.", "The remaining notes are on the crystal's structure and ground state.", "The crystal lies 15 meV per atom above another structure of this formula, one built by analogy with a form of Ca₂Nb₂O₇, in space group P2_1."]}, "run_times": {"this_property": ["r²SCAN+SOC single point with band energies, 3 runs (22 atoms, 3×3×3 k-mesh): from 23 s (bands at 10 k-points) to 88 s (bands at 39 k-points) on 16 vCPUs (AMD EPYC), summing to 2.3 min.", "r²SCAN+SOC single point with band energies (22 atoms, 3×3×3 k-mesh, bands at 2 k-points): 28 s on 4 vCPUs (AMD EPYC).", "Gaussian-process model of a hybrid's correction to the bands, 3 runs: 2 to 3 s each on 4 vCPUs (AMD EPYC), summing to 7 s.", "HSE06+SOC single point with band energies, 3 runs (22 atoms, 16 k-points, light settings): from 8.0 min to 9.8 min (both of those: bands at 9 k-points) on 32 vCPUs (AMD EPYC), summing to 26 min.", "BoltzTraP2, band interpolation and Boltzmann transport (22 atoms, 14 bands, 27 irreducible k-points): 8 s on 4 vCPUs (AMD EPYC).", "BoltzTraP2, band interpolation and search for valleys (22 atoms, 14 bands, 27 irreducible k-points): 3 s on 4 vCPUs (AMD EPYC).", "Together these used 15 vCPU-hours."]}}